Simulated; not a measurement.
{"formula": "BaPdSe2", "space_group": "Cmcm", "property": "electric field gradients and quadrupole couplings", "method": {"name": "r²SCAN+rVV10", "program": "dft", "known_error": "In our tests on 74 crystals, 83 quadrupole couplings of various elements lay typically 10% from the measured ones, and within 25% four times in five, though small ones can be far off."}, "notes": ["The gradients are for atoms at rest. Vzz is the tensor's principal value of largest size. A coupling is the size of eQVzz/h, for the isotope's tabulated quadrupole moment Q (Stone, IAEA, INDC(NDS)-0833, 2021)."], "caution": "The crystal's structure or ground state is in some doubt; see the notes after the results.", "values": {"sites": {"Ba": {"Vzz_1e21_V_per_m2": -10.0, "asymmetry": 0.74, "Vzz_axis": "along b", "isotope": "137Ba", "quadrupole_coupling_size_MHz": 57.1, "highest_NQR_line_MHz": 31.1}, "Pd": {"Vzz_1e21_V_per_m2": null}, "Se": {"Vzz_1e21_V_per_m2": -26.9, "asymmetry": 0.28}}}, "structure": {"cell": {"a": 7.083, "b": 11.057, "c": 5.739}, "sites": [["Ba", "4c", 0, 0.3513, 0.25], ["Pd", "4a", 0, 0, 0], ["Se", "8g", 0.2401, 0.1004, 0.25]], "relaxed_in": "r²SCAN+rVV10", "starting_structure": "a calculated one from the Alexandria database"}, "ground_state": {"method": "r²SCAN+rVV10", "program": "dft", "energy_above_hull_meV_per_atom": 32, "magnetic_order": "none"}, "notes_on_the_results": {"notes": ["In 10²¹ V/m², Vzz comes out as −11.0 (asymmetry 0.31) at Pd. That isn't given as a value, since it's what is left of large parts that cancel, on which our codes have disagreed.", "The remaining notes are on the crystal's structure and ground state.", "In r²SCAN+rVV10, a gap as narrow as this crystal's is often half the real one, or less."]}, "run_times": {"this_property": ["r²SCAN+rVV10 single point with electric field gradients (8 atoms, 192 k-points): 21 s on 4 vCPUs (AMD EPYC)."]}}